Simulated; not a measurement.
{"formula": "GdBe13", "space_group": "Fm-3c", "property": "magnetic ground state among collinear orders", "method": {"name": "r²SCAN", "program": "dft", "known_error": "On compounds whose moments are Gd's in our tests, it told rightly whether a magnet has a net moment or is an antiferromagnet in 74 of 88, and gave a net moment to 14 of the 68 antiferromagnets. Its competing phases and elements may have used one too. Put on one zero, their energies agreed within 0.13 meV per atom in nine of ten, but about one magnetic run in fifty ended in another state."}, "notes": ["The moments are spins alone, and a site's is that within a sphere whose radius is about 0.4 of its atom's shortest bond.", "r²SCAN can choose the wrong magnetic order in a metal."], "caution": "Some of these results are doubtful; see the notes after them.", "structure": {"cell": {"a": 10.217}, "sites": [["Gd", "8a", 0.25, 0.25, 0.25], ["Be", "8b", 0, 0, 0], ["Be", "96i", 0, 0.1136, 0.1763]], "relaxed_in": "r²SCAN", "starting_structure": "a calculated one from the Materials Project"}, "values": {"magnetic_order": "antiferromagnetic", "kind_of_order_is_decided_in_this_method": true, "net_moment_μB_per_formula_unit": 0.0, "site_moments_μB": {"Gd": [7.09, -7.09]}, "list_of_orders": [{"order": "the ground state's order (spins opposed in 1/3 of the Gd–Gd pairs at 5.11 Å)", "energy_meV_per_magnetic_atom": -3.1}, {"order": "parallel spins", "energy_meV_per_magnetic_atom": 0}, {"order": "spins opposed in half of the Gd–Gd pairs at 5.11 Å", "energy_meV_per_magnetic_atom": 2.7}, {"order": "spins opposed in all of the Gd–Gd pairs at 5.11 Å", "energy_meV_per_magnetic_atom": 6.3}]}, "measured": ["The measured magnetic order is antiferromagnetic, in a spiral that propagates along c, by neutron diffraction, at low temperature (Vigneron et al., Journal of Physics F Metal Physics, 1982).", "A real order can be non-collinear, or repeat over a longer distance than any of the few arrangements that are calculated."], "ground_state": {"method": "r²SCAN", "program": "dft", "energy_above_hull_meV_per_atom": 0}, "notes_on_the_results": {"notes": ["By their coarse meshes of k-points, the list's energies can be several meV off.", "Spins are opposed in 1/3 of the Gd–Gd pairs at 5.11 Å and in 2/3 at 7.22 Å. The spins form alternating (100) layers, 5.1 Å apart.", "This is the lowest state found from five collinear starts. The list's distances and energies, per Gd, are from rougher runs with fewer k-points, on the structure relaxed from parallel spins. With the full k-points, and relaxed only where that promised a gain, this state lies 4.8 meV per Gd below parallel spins. Relaxing this order promised next to no gain, so its structure is the one to which the parallel start relaxed. The list leaves out further states, from +8.2 up."]}}